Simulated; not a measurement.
{"formula": "Cs3Ag2PdF9", "space_group": "P-3m1", "property": "relaxed structure and formation energy", "method": {"name": "r²SCAN", "program": "dft", "known_error": "On oxides and halides in our tests, it missed measured formation enthalpies by 0.07 eV per atom and volumes by 1% on average. Its competing phases and elements may have used any of our builds. Put on one zero, their energies agreed within 0.13 meV per atom in nine of ten, but about one magnetic run in fifty ended in another state."}, "notes": ["A learned potential took the relaxation's first steps, and DFT finished it. No distortion of lower symmetry was looked for, except any that an order of spins or orbitals brings, so the crystal may be unstable against one.", "The hull is built from a list of measured and predicted phases of these elements, in the same method. Most of those were relaxed by a learned potential and then loosely by DFT, which in a few left the potential's cell as it was.", "In our tests the cohesive energies of 22 transition metals missed by 0.4 eV per atom on average, and a compound carries its elements' errors in proportion.", "A label such as Cs1 counts that element's sites, in the structure's order.", "The formation energy is relative to bcc Cs, fcc Ag, fcc Pd (ferromagnetic in r²SCAN, unlike the real metal; the moments lower that metal by about 10 meV per Pd atom) and F₂ molecules.", "Our list of phases has no other structure of this formula, so none was compared.", "r²SCAN puts Cu's and Ag's filled d levels too high, so such a compound's gap is typically 1 to 2 eV too narrow, and can close."], "caution": "Some of these results are doubtful; see the notes after them.", "structure": {"cell": {"a": 6.274, "c": 7.679}, "sites": [["Cs", "1a", 0, 0, 0], ["Cs", "2d", "1/3", "2/3", 0.3134], ["Ag", "2d", "1/3", "2/3", 0.822], ["Pd", "1b", 0, 0, 0.5], ["F", "3e", 0.5, 0, 0], ["F", "6i", 0.1523, 0.8477, 0.6478]], "relaxed_in": "r²SCAN", "before_relaxation": {"source": "a calculated one from the Alexandria database", "space_group": "P-3m1", "cell": {"a": 6.386, "c": 7.802}, "sites": [["Cs", "1a", 0, 0, 0], ["Cs", "2d", "1/3", "2/3", 0.3149], ["Ag", "2d", "1/3", "2/3", 0.8241], ["Pd", "1b", 0, 0, 0.5], ["F", "3e", 0.5, 0, 0], ["F", "6i", 0.1531, 0.8469, 0.6493]]}}, "values": {"formation_energy_eV_per_atom": -2.128, "energy_above_hull_meV_per_atom": 0, "cohesive_energy_eV_per_atom": 3.45, "band_gap_eV": 0.19, "gap_is_direct": true, "least_direct_gap_eV": 0.19, "density_g_per_cm3": 5.66, "volume_Å3_per_atom": 17.45, "magnetic_order": "none", "dimensions_of_bonding": 3, "is_polar": false, "nearest_neighbours_Å": {"Pd–F": 2.01, "Ag–F": 2.27, "Cs–F": 3.01}, "neighbours": {"Cs1": "12 F (6 at 3.14 and 6 at 3.17 Å) [CsF₁₂ cuboctahedron]", "Cs2": "12 F (3 at 3.01, 6 at 3.15 and 3 at 3.23 Å) [CsF₁₂ cuboctahedron]", "Ag": "6 F (3 at 2.27 and 3 at 2.38 Å) [AgF₆ octahedron]", "Pd": "6 F at 2.01 Å [PdF₆ octahedron]", "F1": "2 Ag at 2.27 Å (180° apart) and 4 Cs (2 at 3.01 and 2 at 3.14 Å)", "F2": "1 Pd at 2.01 Å, 1 Ag at 2.38 Å (Pd–F–Ag 180°) and 4 Cs (2 at 3.15, 1 at 3.17 and 1 at 3.23 Å)"}, "shortest_distances_of_other_pairs_Å": {"Cs–Ag": 3.77, "Cs–Pd": 3.84}, "lowest_mixture_of_other_formulas": [{"formula": "Cs2AgPdF6", "space_group": "Fm-3m", "share_of_atoms": 0.667, "formation_energy_eV_per_atom": -2.144, "structure_is_from": "Alexandria"}, {"formula": "CsAgF3", "space_group": "I4/mcm", "share_of_atoms": 0.333, "formation_energy_eV_per_atom": -2.085, "structure_is_from": "the Materials Project"}], "energy_above_that_mixture_meV_per_atom": -4}, "notes_on_the_results": {"notes": ["With a gap as narrow as this crystal's, r²SCAN can put the wrong valley lowest, as it does in Ge.", "Through its 6 F, Ag shares corners with 3 Ag (Ag–F–Ag 180°) and 3 Pd. Through its 6 F, Pd shares corners with 6 Ag. That count leaves out Cs.", "The relaxed crystal is itself among the listed phases, one from Alexandria.", "No lower state came from starting with parallel or opposed spins.", "The band gap is direct, at L. The valence bands are as high at K, to within 0.01 eV."]}, "run_times": {"relaxation_and_ground_state": ["The learned potential PET-MAD, first guess at the structure, which DFT may not use (15 atoms): 14 s on 4 vCPUs (AMD EPYC).", "r²SCAN single point, 6 runs (15 atoms): from 11 s (144 k-points) to 20 s (4×4×4 k-mesh, spin-polarised, light settings) on 4 vCPUs (Intel Xeon), summing to 86 s.", "r²SCAN single point, 3 runs (30 atoms, 32 k-points, spin-polarised, light settings): 8 to 28 s each on 16 vCPUs, summing to 55 s.", "r²SCAN relaxation (15 atoms, 100 k-points, 6 steps): 9 s on 16 vCPUs (Intel Xeon).", "r²SCAN single point with band energies, 2 runs (15 atoms, 100 k-points): 15 s (bands at 48 k-points) and 27 s (bands at 85 k-points) on 16 vCPUs.", "Together these used 35 vCPU-minutes."]}}